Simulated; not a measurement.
{"formula": "LaYO2Te", "space_group": "I4mm", "property": "lattice thermal conductivity", "of": {"temperature_K": 600}, "method": {"name": "the phonons' Boltzmann equation with three-phonon, four-phonon and isotope scattering, and wave-like tunnelling between branches, on forces from r²SCAN", "program": "The DFT code, phono3py 4.13 and FourPhonon 1.3, with our own scripts for the force constants", "known_error": "In our test of r²SCAN near 300 K on 7 crystals with such strongly damped phonons, it was typically a factor of 1.4 from the measured value, and mostly too low."}, "notes": ["La and Y are ordered here on sites with like surroundings, over which a real sample may mix them at random. The conductivity is the ordered model's. Scattering by disorder is left out, so the disordered alloy's may be several times lower, above all where it mixes unlike masses.", "The conductivity is a mean over directions, for the perfect lattice as it is at 0 K, whether or not that survives to this temperature.", "The force constants were fitted to the forces in 138 randomly displaced supercells, with Born charges found by perturbation theory with r²SCAN.", "The strongest bonds set the cubic forces' share, which says little of a loosely held atom.", "The carriers' medians are weighted by the heat that each mode carries, and that of the free path needn't be the product of the other two. These medians follow whichever modes still carry the heat, so more scattering can raise them.", "The carriers' speed along a direction is only its part that way, and the figures that name no direction are of the mean.", "Branches are counted from the lowest at each wavevector.", "The phonons' mesh has 2,890 wavevectors, and a listed mode's share of the heat is that of all its equivalent wavevectors together. The modes nearest Γ also stand for the longer waves that the mesh misses, so their shares, and those of the lowest frequencies, depend on the mesh. The four-phonon rates are sampled at random, so the lifetime and share of a mode that is scattered mostly that way can be far off.", "Tunnelling between branches is in the conductivity, and is left out of the shares of the heat and of the medians.", "Wavevectors q are in the reciprocal axes of the conventional cell.", "The values leave out spin–orbit coupling.", "The remaining notes are on the crystal's structure and ground state.", "The gap in r²SCAN is typically 20 to 30% too narrow, by our tests."], "caution": "Some of these results are doubtful; see the notes after them.", "values": {"conductivity_W_per_m_K": 2.6, "conductivity_by_axis_W_per_m_K": {"a": 3.3, "b": 3.3, "c": 1.1}, "isotopically_pure_conductivity_W_per_m_K": 2.6, "conductivity_in_100_nm_grains_W_per_m_K": 2.2, "conductivity_by_axis_within_one_100_nm_grain_W_per_m_K": {"a": 2.9, "b": 2.9, "c": 0.91}, "frequency_below_which_heat_is_carried_in_100_nm_grains_cm-1": {"50%": 87, "90%": 399}, "percent_of_heat_by_the_lowest_three_branches_in_100_nm_grains": 49, "lattice_thermal_diffusivity_mm2_per_s": 1.3, "isochoric_heat_capacity_MJ_per_m3_K": 1.92, "heat_carriers": {"median_free_path_nm": 3.6, "median_speed_km_per_s": 2.5, "median_lifetime_ps": 2.0, "percent_of_heat_capacity_that_carries_half_the_heat": 7.2}, "heat_carriers_along_the_best_direction": {"median_speed_km_per_s": 2.0, "median_lifetime_ps": 1.7, "percent_of_heat_capacity_that_carries_half_the_heat": 5.4}, "heat_carriers_along_the_worst_direction": {"median_speed_km_per_s": 2.2, "median_lifetime_ps": 5.8, "percent_of_heat_capacity_that_carries_half_the_heat": 0.29}, "frequency_below_which_heat_is_carried_cm-1": {"50%": 74, "90%": 392}, "percent_of_heat_by_frequency_cm-1": {"0 to 50": 31, "50 to 100": 31, "100 to 150": 9, "150 to 200": 4, "200 to 250": 2, "250 to 300": 0, "300 to 350": 5, "350 to 400": 10, "400 to 450": 3, "450 to 500": 3, "over 500": 2}, "percent_of_heat_by_branch": {"1": 12, "2": 26, "3": 18, "4": 5, "5": 4, "6": 3, "7 to 15": 32}, "modes_that_carry_the_most_heat": [{"branch": 3, "at": "q = (1/17, 0, 0)", "equivalent_wavevectors": 4, "frequency_cm-1": 25, "speed_km_per_s": 5.1, "lifetime_ps": 31, "percent_of_heat": 3.5}, {"branch": 2, "at": "q = (1/17, 0, 1/5)", "equivalent_wavevectors": 8, "frequency_cm-1": 20, "speed_km_per_s": 2.8, "lifetime_ps": 41, "percent_of_heat": 2.6}, {"branch": 2, "at": "q = (1/17, 1/17, 0)", "equivalent_wavevectors": 4, "frequency_cm-1": 22, "speed_km_per_s": 3.1, "lifetime_ps": 59, "percent_of_heat": 2.2}, {"branch": 2, "at": "q = (1/17, 0, 0)", "equivalent_wavevectors": 4, "frequency_cm-1": 14, "speed_km_per_s": 2.8, "lifetime_ps": 37, "percent_of_heat": 1.3}, {"branch": 3, "at": "q = (0, 0, 1/5)", "equivalent_wavevectors": 2, "frequency_cm-1": 23, "speed_km_per_s": 4.4, "lifetime_ps": 27, "percent_of_heat": 1.3}, {"branch": 3, "at": "q = (2/17, 0, 0)", "equivalent_wavevectors": 4, "frequency_cm-1": 49, "speed_km_per_s": 4.6, "lifetime_ps": 14, "percent_of_heat": 1.0}, {"branch": 3, "at": "q = (1/17, 0, 1/5)", "equivalent_wavevectors": 8, "frequency_cm-1": 30, "speed_km_per_s": 4.2, "lifetime_ps": 6.6, "percent_of_heat": 0.9}, {"branch": 1, "at": "q = (1/17, 1/17, 1/5)", "equivalent_wavevectors": 8, "frequency_cm-1": 22, "speed_km_per_s": 3.0, "lifetime_ps": 14, "percent_of_heat": 0.9}], "heat_capacity_weighted_anharmonic_linewidth_percent_of_frequency": 4.4, "cubic_forces_at_classical_thermal_displacements_percent_of_harmonic": 21, "four_phonon_percent_of_heat_carrying_phonons_scattering": 18, "tunnelling_percent_of_conductivity": 7}, "structure": {"cell": {"a": 4.024, "c": 12.85}, "sites": [["La", "2a", 0, 0, 0], ["Y", "2a", 0, 0, 0.3224], ["O", "4b", 0, 0.5, 0.4023], ["Te", "2a", 0, 0, 0.6629]], "relaxed_in": "r²SCAN", "starting_structure": "a calculated one from the Alexandria database"}, "ground_state": {"method": "r²SCAN", "program": "dft", "energy_above_hull_meV_per_atom": 21, "magnetic_order": "none"}, "notes_on_the_results": {"notes": ["The conductivity would be 27% higher without four-phonon scattering, and 5% lower in the relaxation-time approximation.", "Our own correction for the longest sound waves, which phono3py's mesh samples poorly, gives 6% of the conductivity.", "The grains' walls are taken to scatter every phonon. The conductivity in grains includes 0.19 W/(m K) of tunnelling, which was calculated again with the walls' scattering added to the modes' widths. The values by axis within one grain include tunnelling.", "Tunnelling isn't calculated again for the mean values without four-phonon scattering and with one isotope of each element, but is held at 0.19 W/(m K).", "By the fitted force constants, the lowest optical mode at Γ is 69 cm⁻¹, moving the atoms mostly perpendicular to c, with 67% of its kinetic energy on Te, 16% on Y and 15% on La; and the lowest mode of the waves that double the cell, at the zone-boundary point q = (0, 0, 1), is 28 cm⁻¹, moving the atoms mostly perpendicular to c, with 44% of its kinetic energy on La, 32% on Y and 15% on Te. Under 40 cm⁻¹ the fit can be off by tens of cm⁻¹, and can hide a weak instability. A mode can be low because its atoms are heavy, so these shares needn't show which atom is held most loosely.", "At 600 K its phonons are strongly damped. Heat then also shifts their frequencies, which is left out, and can change the value by a third or more.", "A separate calculation of its harmonic spectrum, by frozen waves, found no imaginary mode at its own wavevectors."]}, "run_times": {"this_property": ["Drawing of randomly displaced supercells: 3 s on 4 vCPUs (AMD EPYC).", "r²SCAN single point, 142 runs: from 10 s (20 atoms, 6 k-points) to 43 s (30 atoms, 12 k-points) on 4 vCPUs (Intel Xeon), summing to 58 min.", "r²SCAN DFPT permittivity and Born charges with their ground state (5 atoms, 147 k-points, further k-points of its own for the field's response): 54 s on 4 vCPUs (Intel Xeon).", "phono3py and FourPhonon, phonon Boltzmann transport with three-phonon scattering and randomly sampled four-phonon processes, after a fit of force constants to given forces (5 atoms, 2,890 three-phonon q-points): 2.5 min on 16 vCPUs (AMD EPYC).", "Together these used 4.6 vCPU-hours."]}}